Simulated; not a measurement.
{"formula": "MgMo2O7", "space_group": "P2_1", "property": "Bader charges", "method": {"name": "r²SCAN, with Bader's analysis of the density", "program": "our DFT code", "known_error": "In our tests on over 100 crystals, our DFT code's and VASP's mean charges of an element differed by 0.01 e in the median, and by about 0.3 e at most, in perchlorates, where our DFT code's match a calculation with all the electrons."}, "notes": ["Sites are numbered by element in the order of the structure's list, and are given only where an element's atoms differ by 0.05 e or more.", "A Bader charge is not an oxidation state: in a salt it's usually smaller, and in an alloy it also counts how the atoms share the space.", "Our own script averages the atoms' charges, and gives any maximum of the density on a bond between two like atoms of a non-metal or metalloid to those atoms.", "The remaining notes are on the crystal's structure and ground state.", "In a wide-gap oxide of Ti, V, Nb, Ta, Mo or W, the gap in r²SCAN is typically 0 to 15% below the measured edge of absorption, by our tests."], "caution": "The crystal's structure or ground state is in some doubt; see the notes after the results.", "structure": {"cell": {"a": 6.824, "b": 6.564, "c": 7.281, "beta": 102.82}, "sites": [["Mg", "2a", 0.03, 0, 0.1012], ["Mo", "2a", 0.0915, 0.4927, 0.3444], ["Mo", "2a", 0.4431, 0.4013, 0.7664], ["O", "2a", 0.0199, 0.3087, 0.1625], ["O", "2a", 0.0788, 0.7163, 0.2144], ["O", "2a", 0.0777, 1.0094, 0.5148], ["O", "2a", 0.2562, 0.4794, 0.8806], ["O", "2a", 0.3286, 0.0278, 0.1458], ["O", "2a", 0.342, 0.454, 0.5043], ["O", "2a", 0.4769, 0.1467, 0.7914]], "relaxed_in": "r²SCAN", "starting_structure": "a calculated one from the Alexandria database"}, "values": {"mean_charges_e": {"Mg": 1.79, "Mo": 2.73, "O": -1.04}, "charges_of_unlike_sites_e": {"O1": -1.16, "O2": -1.08, "O3": -0.91, "O4": -1.07, "O5": -1.09, "O6": -1.1, "O7": -0.84}, "mean_basin_volumes_Å3": {"Mg": 5.1, "Mo": 11.4, "O": 17.9}}, "ground_state": {"method": "r²SCAN", "program": "our DFT code", "energy_above_hull_meV_per_atom": 100, "magnetic_order": "none"}, "notes_on_the_results": {"notes": ["The basins leave out 4% of the cell, where the density is under 0.001 electrons per bohr³.", "The remaining notes are on the crystal's structure and ground state.", "The crystal's relaxation moved far from the starting structure.", "Another structure of this formula, a measured one (COD 2106441) in space group P2_1/c, lies 94 meV per atom below the crystal."]}, "run_times": {"this_property": ["Our DFT code, r²SCAN single point with Bader charges (20 atoms, 120 k-points): 14 s on 16 vCPUs (AMD EPYC)."]}}